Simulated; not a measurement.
{"formula": "Ca3Hf3WN8", "space_group": "R-3m", "property": "phonon spectrum", "method": {"name": "harmonic phonons by finite displacements in r²SCAN", "program": "Our DFT code for the forces and phonopy 4.13 for the dynamical matrices, with our own scripts for the force constants, their interpolation and the sums", "known_error": "In our tests of r²SCAN, 11 of 136 crystals with a measured structure had an imaginary mode, and in 7 crystals whose lowest mode was at 20i to 73i cm⁻¹, VASP's lay within 9 cm⁻¹ of it. Those tests had phonopy's usual interpolation, and not this one, which hasn't been tested against measurement. It's least sure for the softest sound waves, which it can make too stiff or too soft, above all in layers, chains or molecules."}, "notes": ["The force constants are from frozen waves at 4 distinct wavevectors, on a superlattice that is at least 12 Å across.", "The LO–TO splitting is from Born charges and ε∞ found by perturbation theory in our DFT code with r²SCAN.", "The zone's boundary is listed only where a wave doubles the cell.", "A negative frequency is an imaginary one.", "Wavevectors q are in the reciprocal axes of the conventional cell.", "The values leave out spin–orbit coupling."], "caution": "Some of these results are doubtful; see the notes after them.", "values": {"has_imaginary_modes": true, "most_imaginary_frequency_cm-1": -143, "most_imaginary_at": "Γ", "highest_frequency_cm-1": 703, "optical_frequencies_at_gamma_cm-1": [-143, -143, -80, 65, 77, 77, 137, 140, 140, 195, 195, 227, 228, 228, 265, 265, 294, 305, 305, 358, 366, 366, 385, 411, 413, 429, 429, 459, 459, 459, 471, 471, 490, 517, 517, 535, 565, 565, 657, 670, 670, 703], "frequencies_at_zone_boundary_cm-1": {"q = (0, 0, 3/2)": [-119, -119, -35, 57, 57, 85, 124, 124, 126, 130, 169, 169, 193, 193, 246, 248, 248, 255, 255, 261, 261, 326, 343, 387, 387, 416, 426, 453, 458, 458, 470, 470, 480, 480, 495, 521, 521, 532, 560, 560, 615, 653, 653, 666, 701], "q = (0, 1/2, 1)": [-67, 13, 72, 94, 111, 122, 134, 156, 161, 162, 168, 169, 208, 217, 224, 225, 261, 267, 273, 287, 294, 316, 355, 365, 372, 405, 417, 445, 449, 469, 477, 478, 492, 499, 500, 523, 545, 546, 550, 594, 602, 640, 641, 649, 692], "q = (1/2, 0, 1/2)": [-62, 26, 79, 83, 100, 102, 139, 144, 146, 170, 181, 187, 202, 208, 215, 234, 258, 261, 281, 291, 292, 317, 359, 371, 375, 396, 411, 430, 449, 451, 464, 479, 485, 499, 502, 534, 542, 553, 580, 586, 603, 630, 654, 656, 692]}, "dispersion_cm-1": {"(ζ, 0, 0)": {"ζ = 0": [-143, -80, 0, 0, 0, 40, 65, 77, 94, 137, 140, 165, 195, 200, 227, 228, 265, 265, 292, 294, 305, 358, 359, 366, 385, 411, 413, 425, 429, 459, 459, 459, 471, 471, 490, 517, 517, 535, 565, 565, 625, 657, 670, 670, 703], "ζ = 3/4*": [-87, 10, 70, 71, 92, 98, 109, 121, 134, 139, 176, 187, 207, 218, 224, 238, 253, 260, 273, 276, 292, 333, 377, 377, 395, 398, 424, 435, 439, 448, 453, 474, 474, 479, 497, 527, 530, 534, 563, 564, 632, 647, 651, 658, 698], "ζ = 3/2": [-67, 13, 72, 94, 111, 122, 134, 156, 161, 162, 168, 169, 208, 217, 224, 225, 261, 267, 273, 287, 294, 316, 355, 365, 372, 405, 417, 445, 449, 469, 477, 478, 492, 499, 500, 523, 545, 546, 550, 594, 602, 640, 641, 649, 692]}, "(ζ, ζ, 0)": {"ζ = 0": [-143, -80, 0, 0, 0, 40, 65, 77, 94, 137, 140, 165, 195, 200, 227, 228, 265, 265, 292, 294, 305, 358, 359, 366, 385, 411, 413, 425, 429, 459, 459, 459, 471, 471, 490, 517, 517, 535, 565, 565, 625, 657, 670, 670, 703], "ζ = 1/3*": [28, 64, 65, 99, 102, 115, 125, 163, 166, 174, 184, 186, 193, 199, 217, 227, 263, 282, 285, 297, 299, 355, 361, 371, 375, 376, 388, 439, 446, 461, 472, 480, 485, 487, 493, 540, 547, 552, 573, 590, 600, 631, 641, 648, 691], "ζ = 1/2": [-67, 13, 72, 94, 111, 122, 134, 156, 161, 162, 168, 169, 208, 217, 224, 225, 261, 267, 273, 287, 294, 316, 355, 365, 372, 405, 417, 445, 449, 469, 477, 478, 492, 499, 500, 523, 545, 546, 550, 594, 602, 640, 641, 649, 692]}, "(0, 0, ζ)": {"ζ = 0": [-143, -143, -67, 0, 0, 0, 65, 77, 77, 137, 140, 140, 195, 195, 228, 228, 231, 265, 265, 305, 305, 348, 362, 366, 366, 385, 411, 429, 429, 459, 459, 459, 471, 471, 490, 517, 517, 534, 565, 565, 624, 657, 670, 670, 703], "ζ = 3/4*": [-129, -129, -52, 46, 46, 74, 88, 97, 97, 133, 148, 148, 207, 207, 225, 225, 238, 263, 263, 289, 289, 339, 353, 379, 379, 405, 414, 449, 449, 456, 460, 460, 472, 472, 492, 517, 517, 532, 563, 563, 620, 662, 663, 663, 703], "ζ = 3/2": [-119, -119, -35, 57, 57, 85, 124, 124, 126, 130, 169, 169, 193, 193, 246, 248, 248, 255, 255, 261, 261, 326, 343, 387, 387, 416, 426, 453, 458, 458, 470, 470, 480, 480, 495, 521, 521, 532, 560, 560, 615, 653, 653, 666, 701]}}, "density_of_states": {"bin_width_cm-1": 40, "percent_of_modes": [1, 4, 7, 6, 6, 7, 7, 6, 2, 8, 5, 9, 7, 6, 4, 3, 6, 2], "percent_imaginary": 3.0}, "mean_frequency_cm-1": null, "zero_point_energy_meV_per_atom": null, "vibrational_entropy_J_per_K_mol_atoms": null, "isochoric_heat_capacity_J_per_K_mol_atoms": null}, "structure": {"cell": {"a": 6.41, "c": 16.836}, "sites": [["Ca", "9d", 0.5, 0, 0.5], ["Hf", "9e", 0.5, 0, 0], ["W", "3a", 0, 0, 0], ["N", "6c", 0, 0, 0.2627], ["N", "18h", 0.1557, 0.8443, 0.0663]], "relaxed_in": "r²SCAN", "starting_structure": "a calculated one from the Alexandria database"}, "ground_state": {"method": "r²SCAN", "program": "our DFT code", "energy_above_hull_meV_per_atom": 51, "magnetic_order": "none"}, "notes_on_the_results": {"notes": ["For the interpolation, each force constant, apart from the dipoles' part, which is summed by Ewald's method, is shared among its pair's periodic images, with weights that fall as the seventh power of their distance, and the shares are then adjusted to meet Born and Huang's conditions of rotational invariance and zero stress. That leaves the modes at the superlattice's own wavevectors as they were calculated.", "There are imaginary modes at 4 of the 4 wavevectors that were calculated. The lowest calculated mode is 143i cm⁻¹ at Γ. It has 36% of its kinetic energy on N, 31% on W and 24% on Hf, and moves the atoms mostly perpendicular to c. N moves furthest. So the crystal would distort at 0 K, unless zero-point motion prevents it. Heat can make such a structure stable, which harmonic phonons can't show.", "The optical frequencies at Γ are without the shift of the longitudinal modes, which takes none above the highest.", "The sums over the modes don't count as values, since they need every mode to be real. With every imaginary mode, which is 3.0% of all, taken as a real one of the same size, the sums over the zone give a mean frequency of 347 cm⁻¹, a zero-point energy of 64.5 meV per atom, and at 298 K an entropy of 20.8 and a heat capacity of 19.3 J/(K·mol of atoms). The lowest gap in the spectrum runs from 670 to 691 cm⁻¹.", "The dispersion's lines are in the reciprocal axes of the conventional cell, and run from Γ up to the wave that doubles the primitive cell. A point with * is interpolated, which is least sure for the lowest branches, and can make a real mode imaginary, or an imaginary one real. At ζ = 0 the longitudinal modes have their shift for that direction.", "The remaining notes are on the crystal's structure and ground state.", "At its size, the gap in r²SCAN is typically 20 to 40% too narrow, by our tests, and can be under half the real one."]}, "run_times": {"this_property": ["Our DFT code, r²SCAN single point (15 atoms, 400 k-points): 31 s on 4 vCPUs (AMD EPYC).", "Our DFT code, r²SCAN single point, 49 runs: from 31 s (15 atoms, 400 k-points) to 1.8 min (30 atoms, 200 k-points) on 16 vCPUs (AMD EPYC), summing to 54 min.", "Our DFT code, r²SCAN DFPT permittivity and Born charges with their ground state (15 atoms, 6×6×6 k-mesh, further k-points of its own for the field's response): 80 s on 16 vCPUs (AMD EPYC).", "phonopy, phonon spectrum and thermal properties from given force constants (15 atoms): 5 s on 4 vCPUs (AMD EPYC).", "phonopy, phonon spectrum and thermal properties from given force constants (15 atoms): 43 s on 1 vCPU (Intel Xeon).", "phonopy, phonon density of states from given force constants (15 atoms): 17 s on 1 vCPU (Intel Xeon).", "phonopy, phonon dispersion from given force constants (15 atoms): 1 s on 1 vCPU (Intel Xeon).", "Together these used 15 vCPU-hours."]}}